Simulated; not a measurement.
{"molecule": "SnEtCl", "what": "The cross section and rate for the ionisation of chloro(ethyl)tin by electrons, with its polarisability, in the gas", "formula": "C2H5ClSn", "ligands": {"Et": "ethyl"}, "about": "Each species is calculated as one molecule in vacuum, in its lowest form found. Molecules are chosen to fill series, and some have never been made.", "series": ["The ions of MEtCl, in the gas", "The ions of SnClX, in the gas", "The ions of SnEtX, in the gas", "The ions of SnEtₙCl, in the gas", "The ions of SnEt₂₋ₙClₙ, in the gas", "The ions of SnEtClₙ, in the gas"], "method": {"structure": "The lowest form found of the neutral, a singlet, from starts that the learned potential OrbMol-v2 proposed. It was relaxed in ωB97X-D3(BJ), in PySCF.", "cross_section": "The binary-encounter-Bethe (BEB) model of Kim and Rudd (Phys. Rev. A 50, 3954), a formula with no fitted constant, on the binding and kinetic energies of Hartree–Fock orbitals from PySCF 2.15.1. Those are in def2-TZVP. The level with the largest share (93%) of the orbital that ωB97X-D3(BJ)'s ion lacks is moved to ωB97M-V's vertical ionisation energy, as is any that lies above that, and the others keep Hartree–Fock's energies, which are often too deep. The rates depend strongly on those levels, so they're rougher than the peak. It's the total over all the ions that a collision gives, but leaves out excitation followed by autoionisation. Orbitals of like energies are listed together. Atoms beyond Ne have that basis uncontracted, and SBKJC core potentials, after Huo and Kim (Chem. Phys. Lett. 319, 576). Ionisation from those cores is left out.", "on_G₀W₀'s_levels": "The same sum, on ωB97X-D3(BJ)'s orbitals in that basis, with their binding energies from PySCF's G₀W₀ (density-fitted, by analytic continuation), and with no level moved. Each estimates a band of the photoelectron spectrum, without spin–orbit coupling, though beyond about 20 eV a real band often breaks up into satellites. Levels that DFT puts deeper than 40 eV only keep DFT's energies, and are marked so. A level's make-up is Löwdin's, in the free atoms' orbitals.", "dipole_and_polarisability": "ωB97M-V without its VV10 term, in PySCF, with all electrons in x2c-TZVPPall and diffuse functions. The polarisability is the electronic part alone, from the dipole in small static fields."}, "checks_against_measurements": ["On 13 measured peak cross sections of main-group molecules (etchants, CO2 and halides of Si, Ga, Ge and Sn), BEB on Hartree–Fock's levels is off by a mean of 1.54 Å² (20.6%), and it misses the limits that were set beforehand (20% in values, 50% in their differences, and 85% of those with the right sign). Its mean signed error is -9.8%, and its largest is 3.71 Å². Its differences between related molecules are 38% off, and 10 of the 11 that are clearly not zero have the right sign. On those 13, BEB on G₀W₀'s levels is off by 22.7%, and misses the limits too. On 7 more (alcohols, oxides of nitrogen and C2H2), which are too few to judge, the two are off by 12.5% and 20.6%, or 16.1% and 19.5% with a rough value for SiMe4.", "The rates, and the cross sections away from the peak, aren't checked.", "On 240 measured photoelectron bands up to 20 eV, of 50 small closed-shell molecules with no metal (matched in order), G₀W₀ is off by a mean of 0.24 eV (1.6%) and at most 1.0 eV, which passes the limit of 3% that was set beforehand. On 58 measured first bands of closed shells, many with heavy atoms, G₀W₀ is off by a mean of 0.15 eV (1.3%) and at most 0.5 eV, which passes the limit of 3% that was set beforehand. Radicals' aren't checked.", "On 16 measured polarisabilities (of hydrides, halides, three metallocenes and OsO4), ωB97M-V is off by a mean of 0.31 Å³ (3.6%), which passes the limit of 6% that was set beforehand, as do its trends. It had no case like this one, so this counts as unchecked."], "vertical_ionisation_energy_eV": {"ωB97M-V": 8.49, "PBE0-D3(BJ)": 8.34, "r²SCAN-D4": 8.26, "B2GP-PLYP-D3(BJ)": 8.46, "CCSD(T)": 8.56}, "Hartree–Fock_orbitals_[binding_eV,kinetic_eV,electrons]": [[8.6, 18.7, 2, "moved to the ionisation energy"], [11.6, 22.0, 2], [12.0, 22.2, 4], [13.6, 27.4, 2], [14.0, 30.9, 2], [15.0, 22.5, 2], [16.5, 23.4, 2], [16.7, 18.1, 2], [22.8, 32.6, 2], [27.6, 32.9, 2], [28.5, 15.1, 2], [305.3, 435.9, 4]], "BEB_cross_section_Å²": {"10 eV": 0.408, "12 eV": 0.968, "15 eV": 2.68, "20 eV": 5.86, "30 eV": 9.92, "50 eV": 12.8, "70 eV": 13.1, "100 eV": 12.3, "200 eV": 9.33, "500 eV": 5.27, "1000 eV": 3.15}, "its_peak": {"eV": 64, "Å²": 13.1}, "BEB_rate_coefficient_for_Maxwellian_electrons_m³_per_s": {"kT = 2 eV": {"value": 5.7e-16, "with_the_methods'_highest_and_lowest_ionisation_energies": [5.5e-16, 6.5e-16]}, "kT = 3 eV": {"value": 3.9e-15, "with_the_methods'_highest_and_lowest_ionisation_energies": [3.8e-15, 4.2e-15]}, "kT = 5 eV": {"value": 2.2e-14, "with_the_methods'_highest_and_lowest_ionisation_energies": [2.2e-14, 2.3e-14]}, "kT = 10 eV": {"value": 1e-13, "with_the_methods'_highest_and_lowest_ionisation_energies": [1e-13, 1.1e-13]}}, "on_G₀W₀'s_levels": {"G₀W₀_levels_[binding_eV,kinetic_eV,electrons,make-up]": [[8.6, 20.9, 2, "32% Sn 5p, 31% C 2p"], [11.2, 22.2, 4, "78% Cl 3p"], [11.4, 22.3, 2, "75% Cl 3p"], [12.8, 27.7, 2, "50% C 2p, 45% H 1s"], [13.1, 31.3, 2, "72% C 2p, 20% H 1s"], [14.2, 24.0, 2, "46% C 2p, 22% H 1s"], [15.4, 24.1, 2, "64% C 2p, 30% H 1s"], [15.6, 16.2, 2, "35% Sn 5s, 35% C 2p"], [20.3, 33.1, 2, "38% C 2s, 35% H 1s"], [24.0, 33.6, 2, "56% C 2s, 27% H 1s"], [24.1, 15.0, 2, "81% Cl 3s"], [279.3, 435.5, 4, "99% C 1s", "DFT's"]], "BEB_cross_section_Å²": {"10 eV": 0.34, "12 eV": 1.08, "15 eV": 3.1, "20 eV": 6.64, "30 eV": 11.1, "50 eV": 14.1, "70 eV": 14.3, "100 eV": 13.4, "200 eV": 10.1, "500 eV": 5.67, "1000 eV": 3.38}, "its_peak": {"eV": 62, "Å²": 14.4}, "BEB_rate_coefficient_for_Maxwellian_electrons_m³_per_s": {"kT = 2 eV": 6e-16, "kT = 3 eV": 4.2e-15, "kT = 5 eV": 2.5e-14, "kT = 10 eV": 1.1e-13}, "agreement": "Its first level, at 8.61 eV, is 2% above ωB97M-V's vertical ionisation energy without its spin–orbit shift. Its peak is 10% above that on Hartree–Fock's levels, and its rate at kT = 3 eV is 10% above theirs."}, "in_ωB97M-V": {"dipole_moment_D": 2.88, "mean_polarisability_Å³": 12.5}, "atoms_in_ωB97X-D3(BJ)_Å": "Sn 0.000 0.000 0.000; C -1.987 1.507 -1.791; C -1.119 0.244 -1.845; H -2.550 1.651 -2.719; H -2.707 1.452 -0.971; H -1.384 2.410 -1.642; H -1.747 -0.644 -1.978; H -0.421 0.283 -2.687; Cl -1.945 -0.327 1.315", "run_times": ["ωB97X-D3(BJ) relaxations of a neutral species, with its vibrations, and its single points in four functionals and with spin–orbit coupling, and its ions at that structure, its Hartree–Fock orbitals and its dipole in small fields, in PySCF (9 atoms): 693 s on 4 vCPUs (AMD EPYC).", "ωB97X-D3(BJ) single points of a neutral and its cation, with the neutral's Hartree–Fock orbitals and G0W0 levels, in PySCF (9 atoms): 80 s on 4 vCPUs (Intel Xeon)."]}